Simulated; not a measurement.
{"formula": "Ag2BiZnF8", "space_group": "P2/m", "property": "magnetic ground state among collinear orders", "method": {"name": "r²SCAN", "program": "dft", "known_error": "On insulators without a U in our tests, it told rightly whether a magnet has a net moment or is an antiferromagnet in 124 of 135, missed measured ordered moments by 0.4 μB on average, and gave an order to 9 of 22 that really have none. Its competing phases and elements may have used one too. Put on one zero, their energies agreed within 0.13 meV per atom in nine of ten, but about one magnetic run in fifty ended in another state."}, "notes": ["The moments are spins alone, and a site's is that within a sphere whose radius is about 0.4 of its atom's shortest bond.", "A label such as F1 counts that element's sites, in the structure's order.", "The values with spin–orbit coupling rest on a further run, with no atom moved and the spins started along c. All the others leave it out."], "caution": "Some of these results are doubtful; see the notes after them.", "values": {"magnetic_order": "ferromagnetic", "kind_of_order_is_decided_in_this_method": false, "net_moment_μB_per_formula_unit": 1.0, "magnetisation_T": 0.069, "site_moments_μB": {"Ag": 0.33, "F1": 0.07, "F2": 0.09}, "with_spin_orbit": {"sizes_of_spin_moments_μB": {"Ag": 0.32}, "net_spin_moment_μB_per_formula_unit": 0.98}, "without_it_on_the_same_k_points": {"sizes_of_spin_moments_μB": {"Ag": 0.33}, "net_spin_moment_μB_per_formula_unit": 1.0}, "list_of_orders": [{"order": "spins opposed in none of the Ag–Ag pairs at 3.27 Å, none at 4.47 Å and all at 5.44 Å", "energy_meV_per_magnetic_atom": -0.3}, {"order": "spins opposed in none of the Ag–Ag pairs at 3.27 Å, all at 4.47 Å and all at 5.44 Å", "energy_meV_per_magnetic_atom": -0.2}, {"order": "parallel spins", "energy_meV_per_magnetic_atom": 0}, {"order": "spins opposed in none of the Ag–Ag pairs at 3.27 Å, all at 4.47 Å and none at 5.44 Å", "energy_meV_per_magnetic_atom": 0.2}, {"order": "spins opposed in all of the Ag–Ag pairs at 3.27 Å, all at 4.47 Å and all at 5.44 Å", "energy_meV_per_magnetic_atom": 1.6}]}, "structure": {"cell": {"a": 4.47, "b": 7.002, "c": 5.442, "beta": 96.62}, "sites": [["Ag", "2i", 0, 0.2665, 0], ["Bi", "1g", 0.5, 0, 0.5], ["Zn", "1h", 0.5, 0.5, 0.5], ["F", "2m", 0.0495, 0, 0.2465], ["F", "2n", 0.1122, 0.5, 0.275], ["F", "4o", 0.4127, 0.2672, 0.7218]], "relaxed_in": "r²SCAN", "starting_structure": "a calculated one from the Alexandria database"}, "ground_state": {"method": "r²SCAN", "program": "dft", "energy_above_hull_meV_per_atom": 78}, "notes_on_the_results": {"notes": ["By their coarse meshes of k-points, the list's energies can be several meV off.", "The magnetic order is undecided, since the lowest states are too close to rank with confidence. One of them has opposed spins and no net moment, and the values are for another.", "No state is clearly lower than this one, of those found from 23 collinear starts. The list's distances and energies, per Ag, are from rougher runs with fewer k-points, on the structure relaxed from parallel spins. With the full k-points, and relaxed only where that promised a gain, the best other state lies 0.3 meV per Ag lower. That is so slight that parallel spins are shown by convention. The gap depends on the order: in r²SCAN and on the same k-points, another state, with opposed spins and no net moment, has a gap that is 0.10 eV wider. The list leaves out further states, from +1.7 up.", "Without a U, the gap in r²SCAN of a compound with moments on an open d shell can be several times too narrow."]}}